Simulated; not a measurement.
{"film": "Co", "face": "Co(0001)", "precursor": "CoCl2", "co_reactants": ["(CH3)3CNH2"], "about": "A calculated cycle of thermal atomic layer deposition (ALD), in growth on one face of the film itself, so it says nothing of nucleation on another material. Its values are calculated, and use a measurement only where they say so. The precursor and the process may never have been tried, and volatility wasn't calculated. * marks an adsorbed species, (g) a gas and (s) a solid. Formulas show which atoms are joined, and no multiple bonds.", "caveat": "In rev-vdW-DF2's tests of this slab with Cl, CO and an adatom, a finer k-mesh than the energies' moved an energy of adsorption by up to 0.02 eV (1.2%), a wider cell (where the site was the same) by 0.01 eV (0.7%), and more held layers by 0.02 eV (0.9%), where the percentages are of those energies' mean size. r²SCAN+rVV10 makes the clean slab a stronger magnet than rev-vdW-DF2 does (1.80 μB an atom against 1.67), and can stand apart on it: counted from CH₄ and H₂, it puts a C atom 0.67 eV higher, against at most 0.13 on the pure metals without spin.", "series": ["Thermal ALD on Co(0001) with (CH3)3CNH2, in which the metal's precursor changes", "Thermal ALD on Co(0001) from CoCl2, in which the co-reactant changes", "Thermal ALD from CoCl2 and (CH3)3CNH2, in which the film or its face changes"], "conditions": "CoCl2 at 10 Pa for 2 s, then (CH3)3CNH2 at 100 Pa for 10 s, each followed by 5 s in vacuum. Single CoCl2 units are in equilibrium with larger molecules, which are taken to land as such units with no barrier.", "method": {"slab": "The slab was cut from the crystal at rev-vdW-DF2's lattice (a = 2.478, c = 4.003 Å), and is 6.0 Å thick, with its lowest 50% of atoms held. It's a magnet in rev-vdW-DF2, with up to 1.7 μB on an atom, and the learned potentials that proposed its structures take no spin.", "dft": "Plane-wave PAW DFT in our DFT code. Each adsorbed fragment and each step was calculated alone on a slab about 11 to 14 Å wide. Learned potentials proposed poses and paths, and rev-vdW-DF2 gave the structures and the adsorbates' harmonic vibrations. r²SCAN+rVV10, optB88-vdW and RPBE are single points on those. optB88-vdW is close kin to rev-vdW-DF2, so their agreement shows little. RPBE has no dispersion, and can leave a molecule unbound on those structures, which acts as a false barrier to its landing, so its kinetics means little for bulky precursors.", "network": "The steps were listed by rule: the loss of each ligand, the scissions of small fragments, chosen transfers of H and of ligands, and the ways to volatile products. A step outside that list may be faster. A metal complex or silane that any of our cycles doses is taken only in the pose in which it lands, even where a step makes it on the face. Some have a form that is lower by 0.2 to about 2 eV, so such a step can be far too slow. A larger ligand breaks down only by the one or two routes that a rough search with the learned potential PET-MAD found easiest, and takes H in one order. That choice matters: for one Ru precursor, adding other cycles' carbon fragments cut the growth 7 to 600 times, and the precursor's own deposition thousands of times.", "rates": "Harmonic transition-state theory, on the adsorbates' own modes less a saddle's lowest, with those under 50 cm⁻¹ raised to that, and ideal gases with their full entropy. There's no tunnelling, and equivalent paths count once. Diffusion and a molecule's landing in its adsorbed state are assumed to have no barrier. An atom joins or leaves a solid, with no barrier, as a bare adatom. On a flat face a lone one usually lies well above the solid, so the last ligand may leave more easily at a real step or island. A metal atom can also do so with one of the face's O, as at a kink, and in a further run with one halogen. Either can give etching, which may or may not be real. Where DFT's layers of a compound film's own elements, or of Al or Zn, gather into islands, atoms also pass straight between those and the solids, which can speed etching as well as growth, though a step's values are a lone adatom's. Other atoms first have to leave theirs.", "simulation": "Our own mean-field rate equations, with 15 sites a nm² and nothing fitted to measurements, ran from the clean face for up to 100 cycles. Residues can go on building up for thousands, so even a growth that isn't marked as still changing may later fall, or stop. By-products never return, one with a metal, Si or B but no C or H leaves no faster than its vapour pressure in that functional allows (where it isn't also a reactant, and the calculated solids and 100 Pa of O2 can make it up; RPBE's is often many powers of ten above the others', and can give false etching), and the face keeps its structure. In a cycle, residues stay on top and block the face, and a solid that their chemical potentials favour is only noted. The precursor was also run by itself, on the steps that all its cycles on this face share, and once more with its metal's carbides, nitrides, oxides and phosphides free to grow and one atomic layer of the film within reach. Any carbon of its own can also become graphite, with no barrier, in a third such run, and in no other. In those three its own O, and its N except on a nitride, are crowded as its other fragments are. No other solid has a surface of its own, so the model can miss the growth of an oxide that ends a real window. The cycles ended sooner only where they repeated exactly, or were very slow to integrate. Any others are marked as still changing if their deposit varied by over 5% plus 0.005 atoms a nm² in the last 30, unless they swing. A swing's mean can depend on the time steps. Bare foreign adatoms that are under 1e-20 a site name no solid, unless the face also holds islands of them, or bare carbon chains.", "crowding": "A fragment's binding weakens as in DFT's layers of it, or of one with the same two or more atoms other than H, and steeply beyond the densest, which a small cell can make too sharp for a large ligand. Any other, and NH3, is raised by the layer's spreading pressure times its van der Waals footprint, and if it's volatile by at most its binding. Any attraction in DFT's layers is left out, unless single atoms gather into islands. A gas with a calculated vapour pressure counts as volatile above 1e-4 Pa, a sharp switch that can itself start or stop the growth. Only this cycle's own layers lend their curves, so another cycle on this face may crowd the same fragment differently. A molecule that may lie on top of the layer takes almost no room, so one that evaporates slowly can pile up past a layer. A metal complex's saddle is raised as its reactants are, and any other by the mean of its two sides. There are no hydrogen bonds between unlike species, so NH3 and H2O are hindered too much. In 5678 of our rev-vdW-DF2 calculations of a fragment or a saddle in a layer of another, made after this rule was chosen, the mean rise was 0.52 eV, and 0.80 eV by this rule, whose mean error was 0.50 eV (77% of the rises' mean size). 40% of those layers were of O, CO, Cl or F, and 75% on pure metals. A full layer can jam, since a step's products need their whole size in it, which can give a false lack of growth. Growth can be very sensitive to those sizes: making one residue 7% smaller cut one cycle's a hundredfold, and giving fragments that differ only in H their own sizes, in place of one, moved some onsets by over 200 K, in several functionals alike. The model also assumes that H crowds only H, that bare metal atoms crowd only each other, that a co-reactant's own O, N, halogen, Si, B, Al or Zn species crowd only each other (but for O beside a halide or oxide precursor), and that all the rest crowd each other. In DFT's layers those groups do crowd each other. The assumption stands in for a real layer's defects and for reactions on top of it, so the groups' amounts can add up to more than a real face holds. One further run has a single group. Where a layer was calculated in two cells, and its lone fragment binds more strongly in the wider one than in the narrower, that gain is left out, as is any smaller repulsion."}, "checks_against_measurements": ["This model missed our pass mark against published processes (70% of each outcome right, and temperatures within 50 K, better than guessing their median and 75% in order). So did an earlier version, whose cases guided its changes. It ran at its own doses, on flat faces, and is fitted to no case, but wasn't built blind to any. Growth counted, self-limited or not, at any temperature that the paper tried, unless one foreign solid stayed favoured. The figures are rev-vdW-DF2's. Its new cases are too few for a pass. Of 6 processes that grew the metal, it grew it in 3, but all of those are just old cases with one more dose. In 6 that grew an oxide or a nitride, it grew no metal, but nothing else either. For 7 precursors, its temperatures of decomposition were a mean 219 K from the published ones (42% of the absolute temperature; +162 K with its sign), or 120 K (23%; +40 K) if their carbon can become graphite, against 85 K for guessing their median. Many of the published ones are only upper bounds, and one is disputed. On the old cases, which are no test of the changes, it grew the metal in 19 of the 24 that did (RPBE in 4, and rev-vdW-DF2 in 2 if every adsorbate crowds every other), and wrongly in 3 of the 11 that didn't. It was off by 78 K (16%; +58 K) in 18 lowest reported temperatures of growth, against 47 K for guessing, and by 267 K (50%; +255 K) in 8 of decomposition, or 126 K (24%; +37 K) with graphite, against 86 K. Temperatures outside 50 to 650 °C count as those ends, and without graphite 9 of the 15 precursors didn't decompose below 650 °C. Most of the processes that grew the metal burn the ligands of Ru, Rh or Ir, and none confirms the model's growth from a chloride, or of a silicide or an aluminide.", "The model also missed our pass mark on published processes for Co, Cu, Ni, Pt, W and four nitrides, with no silicide or aluminide among them. They were listed beforehand, but the model was then changed after runs on closely related cycles, and a few weren't calculated. In rev-vdW-DF2 it grew the metal in 13 of 15 that did (7 if every adsorbate crowds every other, and 4 in RPBE), though two of those were only a Cu precursor's own decomposition. The count stayed at 13 until more of nitrogen's steps were added, which made it 14, but that came after these results had been seen, so the gain is no test. It grew the metal in just 2 of 12 more that had been set aside as poorer tests. It grew a conducting nitride in 2 of 10 that did, and only from 450 °C. Of 28 that gave an oxide, another nitride or nothing, it wrongly grew the conductor in 11 (4 with that crowding), and nothing in 14. With O₂ or O₃ as the only co-reactant, all 12 processes of Co, Cu, Ni and W really gave oxides, but it gave the metal in 7. It was off by a mean 122 K (23% of the absolute temperature; +89 K with its sign) in 11 lowest reported temperatures of growth, most of all on the nitrides, against 79 K for guessing their median. In 11 temperatures of decomposition, many only bounds and none on Cu or Ni, it was off by 264 K (51%; +264 K), or 135 K (26%; +84 K) with graphite, against 66 K. Those figures count as 650 °C the 2 that didn't grow below that, and the 7 that didn't decompose (1 with graphite).", "Against the tabulated enthalpies of 26 whole reactions of 12 precursors (halides, carbonyls and RuO₄), for each molecule of precursor, the mean absolute error was 1.57 eV (47% of the mean size) in rev-vdW-DF2, 1.59 (47%) in r²SCAN+rVV10, 1.94 (57%) in optB88-vdW and 1.76 (52%) in RPBE. Every one was too far uphill in every method, so the methods' spread doesn't show this error. VASP repeated three of them in all but RPBE, and was a further 0.05 to 0.36 eV uphill (2% to 13% of the error). In rev-vdW-DF2, 93 differences between them of over 0.3 eV (5.1 on average) were 15% off, and 95% had the right sign. So rev-vdW-DF2 missed our pass mark (0.5 eV and 15%). For 3 that burn two precursors' ligands, the mean absolute error was 5.53 eV (8.9% of the mean size) in rev-vdW-DF2, 4.46 (7.1%) in r²SCAN+rVV10, 5.67 (9.1%) in optB88-vdW and 4.88 (7.8%) in RPBE. So rev-vdW-DF2 missed our pass mark (the same).", "Against 15 barriers of small molecules on Ru, Rh, Ir and NiAl, derived from measurements (three are those of functionals that match molecular beams, one of them RPBE), the mean absolute error was 0.41 eV (46% of the mean size) in rev-vdW-DF2, 0.50 (55%) in r²SCAN+rVV10, 0.35 (39%) in optB88-vdW and 0.16 (18%) in RPBE. On average rev-vdW-DF2 put the 7 from the gas 0.56 eV (77%) too low, the 5 splittings on the surface 0.29 eV (31%) too low and the 3 recombinations 0.28 eV (22%) too high. In rev-vdW-DF2, 29 differences between them of over 0.2 eV (0.87 on average) were 58% off, and 86% had the right sign. So rev-vdW-DF2 missed our pass mark (0.2 eV and 25%, with differences under 50% off and 85% right in sign). RPBE met it. Trends between faces are barely tested. No measured case had a halogen, a precursor or a large ligand, or was on Mo or a silicide.", "Against 9 binding energies of H, O and small molecules on Ru, Rh and Ir, derived from measurements, the mean absolute error was 0.33 eV (29% of the mean size) in rev-vdW-DF2, 0.49 (43%) in r²SCAN+rVV10, 0.33 (29%) in optB88-vdW and 0.29 (25%) in RPBE. In rev-vdW-DF2, all of them were too strong. RPBE's error is mostly that of NH₃ and two alkanes, which it binds too weakly or not at all. In rev-vdW-DF2, 7 differences between them of over 0.2 eV (0.61 on average) were 25% off, and 100% had the right sign. So rev-vdW-DF2 missed our pass mark (0.2 eV and 25%, with differences under 50% off and 85% right in sign). Trends between faces are barely tested. No measured case had a halogen, a precursor or a large ligand, or was on Mo or a compound."], "this_network": {"fragments": 59, "steps": {"with a saddle": 90, "with no saddle on their lowest proposed path": 1, "with an estimated top": 1, "dropped, since a fragment of theirs falls apart by itself": 2, "left out for want of a value": 2}, "layers": 12, "left_out": ["CH3NH2* → CH3* + NH2*", "NH3* + Cl* → NH2* + HCl*"]}, "how_steps_are_given": "Each functional's list is the reaction energy and the barrier (electronic, in eV), and log10 of the rate constant per second at 200, 300 and 400 °C. All are for the bare face, and count from reactants that lie apart, so crowding changes them. A rate is the constant times each reactant's coverage, and a landing's is for one site at its dose's pressure. The bonds and the prefactor are rev-vdW-DF2's, and the prefactor goes with the electronic barrier at 300 °C. The lists of fastest steps rank only scissions, chosen transfers and desorption, and not additions or most other reverse steps, which may be faster.", "cycle": {"simulation": "rev-vdW-DF2's at 300 °C", "outcome": "unlimited growth", "its last cycle's balance for each Co atom, to two figures, without traces but with side reactions, which an endless supply of gas can make huge": "0.51 [CoCl2]2(g) → Co(s) + Cl2(g)", "doubt": "For its gases to leave at 300 °C, the model's crowding has to weaken their binding: Cl2's by at least 2.8 eV. On a real face they may stay, or react in another way.", "route": "One closed route along that cycle's net flows, for one unit of Co. Others run beside it, so its net reaction needn't be the balance. By rev-vdW-DF2's free energies, about 1e-4 Pa of each by-product would stop it, and the model lets none build up. On balance this route takes up no (CH3)3CNH2.", "net": {"reaction": "1/2 [CoCl2]2(g) → Co(s) + Cl2(g)", "electronic energy, and free energy at 200, 300 and 400 °C with each gas at 1 bar, in eV": {"rev-vdW-DF2": [1.0, 0.86, 0.83, 0.81], "r²SCAN+rVV10": [1.73, 1.59, 1.56, 1.54], "optB88-vdW": [1.14, 0.99, 0.97, 0.94], "RPBE": [1.41, 1.27, 1.24, 1.22]}, "agreement": "The functionals agree on the sign at 300 °C, where they differ by up to 0.73 eV, or 63% of its mean size.", "by_other_methods": {"about": "Enthalpy at 298 K, partly from measurement. The gases and the solid's free atoms are in each method, in Gaussians, with rev-vdW-DF2's vibrations. The atoms condense by their elements' measured enthalpies of sublimation (CRC Handbook, 2000), and a compound forms from its elements in rev-vdW-DF2. It has no spin–orbit coupling, whose lowering of a heavy atom would put deposition further downhill. No rate or simulation uses it. Against the tabulated enthalpies of 12 reductions of gaseous halides and oxides by H₂, the mean absolute error was 0.46 eV (20% of the mean size) in ωB97M-V, 0.55 (23%) in ωB97M(2) and 0.35 (15%) in CCSD(T). So ωB97M-V missed our pass mark (0.5 eV and 15%). On the 26 reactions by which the slabs' methods were checked, the mean absolute error was 0.72 eV (21% of the mean size) in ωB97M-V, 0.85 (25%) in ωB97M(2) and 0.32 (9.4%) in CCSD(T). On the 3 that burn ligands, the mean absolute error was 1.68 eV (2.7% of the mean size) in ωB97M-V, 1.68 (2.7%) in ωB97M(2) and 0.32 (2.1%) in CCSD(T) (on the 1 that gave a value). No scored case had Rh or Ir. The double hybrid ωB97M(2) can break down on Ni and Co complexes: it gives 4.0 eV for Ni(CO)4 → Ni + 4 CO, over twice CCSD(T)'s 1.9. No scored case had Co.", "enthalpy_at_25_°C_eV": {"ωB97M-V": 1.66, "ωB97M(2)": 1.85}}}, "doses": [{"dose": "CoCl2", "sum": "1/2 [CoCl2]2(g) → Co(s) + Cl2(g)", "steps": [{"step": "[CoCl2]2(g) → 2 CoCl2*", "times": "1/2", "rev-vdW-DF2": [-5.22, 0.0, 3.7, 3.6, 3.3], "r²SCAN+rVV10": [-4.8, 0.0, 3.7, 3.5, 2.7], "optB88-vdW": [-5.14, 0.0, 3.7, 3.6, 3.1], "RPBE": [-2.94, 0.0, 3.1, 1.4, 0.1]}, {"step": "CoCl2* → CoCl* + Cl*, with no saddle by assumption", "note": "Many starts of CoCl2* fell apart as they relaxed on the learned potential PET-MAD, so the simulation lets it split and rejoin with no saddle, beside any path that has one. DFT didn't test that.", "reaction_energy_eV": {"rev-vdW-DF2": 0.04, "r²SCAN+rVV10": -0.18, "optB88-vdW": 0.05, "RPBE": -0.19}}, {"step": "CoCl* → Co* + Cl*", "rev-vdW-DF2": [-0.14, 0.14, 10.5, 10.8, 11.0], "r²SCAN+rVV10": [-0.17, 0.06, 11.4, 11.5, 11.6], "optB88-vdW": [-0.09, 0.18, 10.1, 10.4, 10.6], "RPBE": [0.21, 0.5, 6.7, 7.6, 8.3], "bonds_at_the_saddle": "Co–Cl 3.10 Å", "log10_prefactor": 12.0}, {"step": "2 Cl* → Cl2(g)", "note": "No minimum was found for Cl2*, whose pieces stand for it.", "rev-vdW-DF2": [4.75, 4.75, -34.1, -25.4, -19.3], "r²SCAN+rVV10": [5.43, 5.43, -41.4, -31.4, -24.5], "optB88-vdW": [4.73, 4.73, -33.9, -25.2, -19.2], "RPBE": [3.79, 3.79, -23.9, -17.0, -12.2], "log10_prefactor": 16.3}, {"step": "Co* → Co(s)", "reaction_energy_eV": {"rev-vdW-DF2": -1.03, "r²SCAN+rVV10": -0.95, "optB88-vdW": -0.98, "RPBE": -0.94}}]}]}, "competing_reactions": {"fastest_steps_of_each_reactant_and_ligand": {"CoCl2*": [{"step": "CoCl2* → CoCl* + Cl*, with no saddle by assumption", "values": "as above"}, {"step": "CoCl2* → CoCl* + Cl*", "rev-vdW-DF2": [0.04, 0.23, 10.1, 10.5, 10.9], "r²SCAN+rVV10": [-0.18, 0.1, 11.5, 11.7, 11.8], "optB88-vdW": [0.05, 0.25, 9.9, 10.4, 10.7], "RPBE": [-0.19, 0.29, 9.6, 10.1, 10.5], "bonds_at_the_saddle": "Co–Cl 2.83 Å", "log10_prefactor": 12.6}, {"step": "CoCl2* → CoCl2(g)", "rev-vdW-DF2": [3.39, 3.39, -18.4, -12.3, -8.0], "r²SCAN+rVV10": [3.11, 3.11, -15.4, -9.8, -5.9], "optB88-vdW": [3.31, 3.31, -17.6, -11.6, -7.4], "RPBE": [1.99, 1.99, -3.5, 0.0, 2.5], "log10_prefactor": 17.5}], "(CH3)3CNH2*": [{"step": "(CH3)3CNH2* → (CH3)3CNH2(g)", "rev-vdW-DF2": [1.14, 1.14, 5.8, 7.7, 9.1], "r²SCAN+rVV10": [1.28, 1.28, 4.3, 6.5, 8.0], "optB88-vdW": [1.21, 1.21, 5.0, 7.1, 8.5], "RPBE": [0.12, 0.12, 13.0, 13.1, 13.1], "log10_prefactor": 17.7}, {"step": "(CH3)3CNH2* → CH3C(CH2)(CH3)NH2* + H*", "rev-vdW-DF2": [0.1, 0.83, 5.0, 6.2, 7.2], "r²SCAN+rVV10": [0.05, 0.93, 3.9, 5.4, 6.4], "optB88-vdW": [0.23, 0.94, 3.8, 5.3, 6.4], "RPBE": [0.54, 1.17, 1.4, 3.3, 4.7], "bonds_at_the_saddle": "C–H 1.58 Å", "log10_prefactor": 13.6}]}, "the_precursor_alone": {"about": "One dose and purge of the precursor on the clean face at 400 °C, in rev-vdW-DF2's simulation.", "gases_given_off_less_taken_up_per_nm2": {"CoCl2(g)": -11, "Cl2(g)": 9.1, "[CoCl2]2(g)": -1.3}, "left_on_each_nm2": {"Cl*": 8.2}, "doubt": "For its gases to leave at 400 °C, the model's crowding has to weaken their binding: Cl2's by at least 2.4 eV. On a real face they may stay, or react in another way.", "one_of_its_routes": "CoCl2(g) → Co(s) + Cl2(g)", "steps": [{"step": "CoCl2(g) → CoCl2*", "rev-vdW-DF2": [-3.39, 0.0, 1.3, 2.7, 3.5], "r²SCAN+rVV10": [-3.11, 0.0, 2.1, 3.2, 3.7], "optB88-vdW": [-3.31, 0.0, 1.7, 3.0, 3.6], "RPBE": [-1.99, 0.0, 3.7, 3.8, 3.8]}, {"step": "CoCl2* → CoCl* + Cl*, with no saddle by assumption", "values": "as above"}, {"step": "CoCl* → Co* + Cl*", "values": "as above"}, {"step": "2 Cl* → Cl2(g)", "values": "as above"}, {"step": "Co* → Co(s)", "values": "as above"}]}, "by_thermodynamics": {"about": "Each reactant's most favourable overall reaction by itself or with the film, whatever its rate, among the calculated solids and this network's gases, by rev-vdW-DF2's free energy at 300 °C.", "CoCl2": {"reaction": "[CoCl2]2(g) → 2 CoCl2(s)", "electronic energy, and free energy at 200, 300 and 400 °C with each gas at 1 bar, in eV": {"rev-vdW-DF2": [-2.24, -1.0, -0.76, -0.52], "r²SCAN+rVV10": [-3.19, -1.95, -1.71, -1.47], "optB88-vdW": [-2.57, -1.34, -1.09, -0.85], "RPBE": [-0.48, 0.75, 1.0, 1.24]}, "agreement": "The functionals disagree on the sign at 300 °C, where they differ by up to 2.71 eV, or 238% of its mean size."}, "(CH3)3CNH2": {"reaction": "(CH3)3CNH2(g) → 5/4 C(s) + 1/2 N2(g) + 11/4 CH4(g)", "electronic energy, and free energy at 200, 300 and 400 °C with each gas at 1 bar, in eV": {"rev-vdW-DF2": [-0.53, -2.19, -2.48, -2.77], "r²SCAN+rVV10": [-0.49, -2.15, -2.44, -2.73], "optB88-vdW": [-0.62, -2.29, -2.58, -2.87], "RPBE": [-0.92, -2.58, -2.88, -3.17]}, "agreement": "The functionals agree on the sign at 300 °C, where they differ by up to 0.44 eV, or 17% of its mean size."}}, "decomposition_in_the_gas": {"method": "Single points in Gaussian bases in our DFT code, on PBE0-D3(BJ) structures, for the single steps that a search with the learned potential OrbMol-v2 found likeliest. Saddles have transition-state theory's rates, and bonds that break without one a ceiling, from rejoining at every collision. The rates are for 10 Pa of the vapour in 100 Pa of N2, and are forward ones alone, so less is lost where the products rejoin. Surfaces, chains and routes of several steps aren't counted, and can be far faster. Against 5 measured rates of silanes' and aluminium alkyls' eliminations at high pressure, the rates were off by a mean factor of 18.1 in ωB97M-V, 19.8 in PBE0-D3(BJ) and 86.0 in r²SCAN-D4. As free-energy barriers, in ωB97M-V, 8 differences between them of over 0.2 eV (0.68 on average) were 29% off, and 100% had the right sign. So ωB97M-V missed our pass mark (tenfold, with differences under 50% off and 85% right in sign). No transition metal's rate was checked, nor the slowing at low pressure. These rates aren't in the simulation.", "CoCl2": {"fastest_at_400_°C": "CoCl2 → CoCl + Cl", "doubts": ["The splitting of Co2Cl4 isn't counted as decomposition. In ωB97M-V, under 0.1% of the formula units in 10 Pa are single CoCl2 at 100 °C, and 99.2% at 400 °C. The total lacks their reactions with each other, and the oligomers' own channels."], "log10 of a ceiling on the calculated channels' forward rate per second at 200, 300 and 400 °C": {"ωB97M-V": [-34.8, -26.1, -20.5], "PBE0-D3(BJ)": [-35.9, -26.8, -21.1], "r²SCAN-D4": [-36.8, -27.6, -21.7], "ωB97M(2)": [-34.3, -25.6, -20.1], "CCSD(T)": [-36.7, -27.6, -21.9]}}, "(CH3)3CNH2": {"fastest_at_400_°C": "(CH3)3CNH2 → CH3C(CH3)NH2 + CH3", "log10 of a ceiling on the calculated channels' forward rate per second at 200, 300 and 400 °C": {"ωB97M-V": [-17.9, -11.6, -7.0], "PBE0-D3(BJ)": [-16.1, -9.9, -5.6], "r²SCAN-D4": [-13.8, -7.9, -3.9], "ωB97M(2)": [-18.6, -12.3, -7.6], "CCSD(T)": [-18.3, -11.8, -7.1]}}}}, "simulated_growth": {"about": "Simulated every 25 °C. Growth is the metal's atoms a nm² in the last cycle, and counts from 0.15. It's unlimited, as in chemical vapour deposition, if it's over 30 or if a dose of the precursor by itself still deposits over a quarter as much after 200 to 1,900 s of it, on the shared steps, which lack any traps or routes that this cycle's add. That deposit may then still be changing, by tenfold or more. What one reactant deposits otherwise is named at about that share, and etching is a net loss of the metal. Such rates assume an endless supply of gas. Self-limited growth needn't be saturated, since the cycle may clear the residues that stop a reactant by itself. A window is where growth is self-limited, the metal's share of the deposit is within 9 at.% of the film's, the precursor doesn't go on depositing with its residues, and no foreign solid is named. One is named only if it's favoured at the end of every dose (in unlimited growth, of the precursor's), among the elements and the incomplete set of compounds, nearly all binary, that were calculated. The face also has to hold over one atom a nm² of each of its foreign elements, even if only in whole ligands, so a solid may be favoured within a window too. Of several, the one that gains most for each of its atoms is named, though another may be more stable. All four functionals put every checked deposition from a halide, a carbonyl or RuO4 too far uphill, by about half of its enthalpy's mean size, so a lack of growth, or etching, may be false even where they agree.", "doubt": "For this halide the functionals may err downhill. rev-vdW-DF2's enthalpy of 1/2 [CoCl2]2(g) → Co(s) + Cl2(g) at 25 °C is 0.99 eV, 40% under ωB97M-V's 1.66 (which uses the metal's measured sublimation), and optB88-vdW's is near it. So their growth, above all by the precursor alone, may be false or begin too cold. In rev-vdW-DF2 CoCl2's dose is over 10,000 times its vapour pressure at 50 to 225 °C, so it would probably just condense there. The model doesn't let it, so any growth there may be false.", "rev-vdW-DF2": {"outcomes": {"50 to 100 °C": "no growth of Co", "125 to 200 °C": "no growth of Co, with solid CoCl2 favoured", "225 to 275 °C": "no growth of Co", "300 to 475 °C": "unlimited growth", "500 to 650 °C": "unlimited growth, with solid C favoured"}, "°C": [100, 150, 200, 250, 300, 350, 400], "Co in a cycle": [0, 0, 0, 0.035, 0.23, 1.8, 9.1], "Co from the precursor alone": [0, 0, 0, 0.024, 0.23, 1.8, 9.1], "still_changing_in_the_last_cycle": "575 to 650 °C", "at_275_°C_where_the_cycles_give_no_growth": {"left_on_each_nm2": {"Cl*": 8.7}, "most_limiting_step": "2 Cl* → Cl2(g), in the dose and purge of CoCl2. Its barrier on the bare face is 4.75 eV. Made ten times faster both ways, it raises the growth a few cycles later from 0.083 to 0.27, the most of 3 tried that pile up no residue. Over the last 20 of 200 more cycles the mean growth is 0.27 with that haste, and 0.083 without."}}, "r²SCAN+rVV10": {"outcomes": {"50 to 225 °C": "no growth of Co, with solid CoCl2 favoured", "250 to 450 °C": "no growth of Co", "475 to 650 °C": "no growth of Co, with solid C favoured"}, "°C": [100, 150, 200, 250, 300, 350, 400], "Co in a cycle": [0, 0, 0, 0, 0, 0, 0], "Co from the precursor alone": [0, 0, 0, 0, 0, 0, 0], "still_changing_in_the_last_cycle": "525 °C", "at_400_°C_where_the_cycles_give_no_growth": {"left_on_each_nm2": {"Cl*": 8.2, "C*": 0.073}}}, "optB88-vdW": {"outcomes": {"50 to 250 °C": "no growth of Co, with solid CoCl2 favoured", "275 to 325 °C": "no growth of Co", "350 to 475 °C": "unlimited growth", "500 to 650 °C": "unlimited growth, with solid C favoured"}, "°C": [100, 150, 200, 250, 300, 350, 400], "Co in a cycle": [0, 0, 0, 0.0074, 0.057, 0.33, 1.0], "Co from the precursor alone": [0, 0, 0, 0.0066, 0.057, 0.33, 1.0], "at_325_°C_where_the_cycles_give_no_growth": {"left_on_each_nm2": {"Cl*": 8.2}, "most_limiting_step": "2 Cl* → Cl2(g), in the dose and purge of CoCl2. Its barrier on the bare face is 4.73 eV. Made ten times faster both ways, it raises the growth a few cycles later from 0.15 to 0.96, the most of 2 tried that pile up no residue. Over the last 20 of 200 more cycles the mean growth is 0.96 with that haste, and 0.15 without."}}, "RPBE": {"outcomes": {"50 to 650 °C": "no growth of Co"}, "°C": [100, 150, 200, 250, 300, 350, 400], "Co in a cycle": [0, 0, 0, 0, 0, 0, 0], "Co from the precursor alone": [0, 0, 0, 0, 0, 0, 0], "at_400_°C_where_the_cycles_give_no_growth": {"left_on_each_nm2": {"Cl*": 4.0}, "most_limiting_step": "2 Cl* → Cl2(g), in the dose and purge of CoCl2. Its barrier on the bare face is 3.79 eV. Made ten times faster both ways, it raises the growth a few cycles later from 0.00036 to 0.0032, the most of 3 tried that pile up no residue. Over the last 20 of 200 more cycles the mean growth is 0.0032 with that haste, and 0.00036 without."}}, "rev-vdW-DF2, if every adsorbate crowds every other": {"50 to 100 °C": "no growth of Co", "125 to 200 °C": "no growth of Co, with solid CoCl2 favoured", "225 to 275 °C": "no growth of Co", "300 to 525 °C": "unlimited growth", "550 to 650 °C": "unlimited growth, with solid C favoured"}, "rev-vdW-DF2, if a metal atom can join or leave the film with one halogen, as at a kink": {"50 to 175 °C": "no growth of Co, with solid CoCl2 favoured", "200 to 250 °C": "no growth of Co", "275 °C": "unlimited growth, with solid CoCl2 favoured", "300 to 475 °C": "unlimited growth", "500 to 650 °C": "unlimited growth, with solid C favoured"}}, "one_simulated_cycle": {"about": "Cycle 22 of rev-vdW-DF2's simulation at 300 °C, on each nm². Only the largest amounts are given.", "doses": [{"dose": "CoCl2", "gases_given_off_less_taken_up": {"Cl2(g)": 0.23, "[CoCl2]2(g)": -0.12, "CoCl2(g)": -0.064}, "left_after_its_purge": {"Cl*": 8.7}}, {"dose": "(CH3)3CNH2", "gases_given_off_less_taken_up": {"CoCl2(g)": 0.067}, "left_after_its_purge": {"Cl*": 8.5}}]}, "simulated_window_up_to_400_°C": {"rev-vdW-DF2": "none", "r²SCAN+rVV10": "none", "optB88-vdW": "none", "RPBE": "none", "agreement": "No functional has one.", "rev-vdW-DF2, if every adsorbate crowds every other": "none", "rev-vdW-DF2, if the steps whose tops weren't found have no barrier": "none", "rev-vdW-DF2, if a metal atom can join or leave the film with one halogen, as at a kink": "none"}}